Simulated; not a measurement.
{"formula": "PbCl2", "space_group": "Pnma", "property": "relaxed structure and ground state", "method": {"name": "PBEsol", "program": "VASP 6.6.1", "in_general": "The crystal is relaxed with density functional theory in VASP, a plane-wave PAW code, using PBEsol, a GGA functional, with spin. DFT starts from a learned potential's guess (PET-MAD or PET-OMat) where that lies near the starting structure, and from the starting structure too where the guess goes far. A few collinear magnetic orders are tried wherever a moment survives, and the relaxation keeps the starting symmetry unless such an order lowers it. All this is at 0 K, for perfectly ordered crystals, without zero-point energy, spin–orbit coupling, a Hubbard U or long-range dispersion forces. VASP gives the energies, forces and stresses, and our own optimiser moves the atoms and the cell, with the stress corrected for the finite cutoff.", "caveats": ["Spin–orbit coupling, which is left out, may narrow this gap. In our tests on 186 insulators with lead, pooled over methods from PBE and r²SCAN to hybrids and G₀W₀, it took 0.3 eV off the gap in the median, and up to 1.4."]}, "values": {"volume_Å3_per_atom": 25.63, "density_g_per_cm3": 6.01, "formation_energy_eV_per_atom": -1.192, "band_gap_eV": 3.72, "least_direct_gap_eV": 3.84, "magnetic_order": "none"}, "structure": {"cell": {"a": 7.548, "b": 4.488, "c": 9.08}, "sites": [["Pb", "4c", 0.2368, 0.25, 0.0933], ["Cl", "4c", 0.0166, 0.25, 0.841], ["Cl", "4c", 0.1416, 0.25, 0.4209]], "relaxed_in": "PBEsol", "starting_structure": "a measured one from the Crystallography Open Database", "before_relaxation": {"space_group": "Pnma", "cell": {"a": 7.608, "b": 4.525, "c": 9.03}, "sites": [["Pb", "4c", 0.2383, 0.25, 0.0956], ["Cl", "4c", 0.0232, 0.25, 0.837], ["Cl", "4c", 0.139, 0.25, 0.4258]]}}, "measured": ["Measured at an unlisted temperature: a = 7.608 Å, b = 4.525 Å and c = 9.030 Å (Wyckoff, Crystal Structures, volume 1, 1963; COD 9009195). The relaxed volume is 1.1% smaller. In the measured cell, the relaxed fractional coordinates put every atom within 0.07 Å of its measured place."], "notes_on_the_results": {"notes": ["Relaxed PbCl₂: space group Pnma, 12 atoms in the primitive cell, 25.63 Å³ per atom, 6.01 g/cm³", "Neighbours: Pb has 7 Cl at 2.83 to 3.06 Å. Cl1 has 3 Pb (1 at 2.83 and 2 at 3.01 Å). Cl2 has 4 Pb (2 at 2.89 and 2 at 3.06 Å).", "Formation energy: −1.192 eV per atom, from fcc Pb (space group Fm-3m) and Cl₂ molecules.", "Magnetism: no moments survive from a start with parallel spins.", "Band gap (PBEsol): 3.72 eV, indirect, from a point near k = (0, 0.5, 0.17) to a point near k = (0.38, 0.28, 0). The least direct gap is 3.84 eV, at a point near k = (0.33, 0.3, 0). Spin–orbit coupling, which is left out, may narrow this gap. In our tests on 186 insulators with lead, pooled over methods from PBE and r²SCAN to hybrids and G₀W₀, it took 0.3 eV off the gap in the median, and up to 1.4. Here k is in the reciprocal axes of the conventional cell."]}, "run_times": {"this_calculation": ["VASP, PBEsol single point (12 atoms, 16 k-points, spin-polarised, light settings): 30 s on 16 vCPUs (AMD EPYC).", "The learned potential PET-OMat, finite-difference Hessian to precondition DFT's relaxation, 2 runs (12 atoms): 8 to 13 s each on 4 vCPUs (AMD EPYC).", "VASP, PBEsol relaxation, 2 runs (12 atoms): 2.4 min (16 k-points, 5 steps) and 2.6 min (60 k-points, 3 steps) on 16 vCPUs.", "VASP, PBEsol single point with band energies (12 atoms, 45 k-points, bands at 255 k-points): 4.3 min on 16 vCPUs (Intel Xeon).", "Together these used 2.6 vCPU-hours."]}}